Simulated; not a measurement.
{"formula": "Lu5Si3", "space_group": "P6_3/mcm", "property": "relaxed structure and ground state", "method": {"name": "PBE", "program": "VASP 6.6.1", "in_general": "The crystal is relaxed with density functional theory in VASP, a plane-wave PAW code, using PBE, a GGA functional, with spin. DFT starts from a learned potential's guess (PET-MAD or PET-OMat) where that lies near the starting structure, and from the starting structure too where the guess goes far. A few collinear magnetic orders are tried wherever a moment survives, and the relaxation keeps the starting symmetry unless such an order lowers it. All this is at 0 K, for perfectly ordered crystals, without zero-point energy, spin–orbit coupling, a Hubbard U or long-range dispersion forces. VASP gives the energies, forces and stresses, and our own optimiser moves the atoms and the cell, with the stress corrected for the finite cutoff."}, "structure": {"cell": {"a": 8.226, "c": 6.158}, "sites": [["Lu", "4d", "1/3", "2/3", 0], ["Lu", "6g", 0.2421, 0, 0.25], ["Si", "6g", 0.6051, 0, 0.25]], "relaxed_in": "PBE", "starting_structure": "a measured one from the Crystallography Open Database", "before_relaxation": {"space_group": "P6_3/mcm", "cell": {"a": 8.2, "c": 6.142}, "sites": [["Lu", "4d", "1/3", "2/3", 0], ["Lu", "6g", 0.2412, 0, 0.25], ["Si", "6g", 0.6045, 0, 0.25]]}}, "values": {"volume_Å3_per_atom": 22.55, "density_g_per_cm3": 8.83, "formation_energy_eV_per_atom": -0.691, "band_gap_eV": 0.0, "magnetic_order": "none"}, "measured": ["Measured at an unlisted temperature: a = 8.200 Å and c = 6.142 Å (Zeitschrift für Naturforschung B 59, 969, 2004; COD 7222809). The relaxed volume is 0.9% larger. In the measured cell, the relaxed fractional coordinates put every atom within 0.01 Å of its measured place."], "notes_on_the_results": {"notes": ["Relaxed Lu₅Si₃: space group P6_3/mcm, 16 atoms in the primitive cell, 22.55 Å³ per atom, 8.83 g/cm³", "Neighbours: Lu1 has 6 Si at 2.96 Å and 8 Lu (2 at 3.08 and 6 at 3.54 Å). Lu2 has 5 Si (2 at 2.84, 1 at 2.99 and 2 at 3.33 Å) and 10 Lu (2 at 3.45, 4 at 3.54 and 4 at 3.67 Å). Si has 9 Lu at 2.84 to 3.33 Å. The shortest Si–Si distance is 3.53 Å.", "Formation energy: −0.691 eV per atom, from hcp Lu (space group P6_3/mmc) and Si (space group Fd-3m).", "Magnetism: no moments. No lower state came from starting with parallel spins.", "Band gap (PBE): none, so it is a metal. The density of states at the Fermi level, averaged over about 0.1 eV, is 0.53 per eV per atom."]}, "run_times": {"this_calculation": ["The learned potential PET-MAD, first guess at the structure, which DFT may not use (16 atoms): 11 s on 4 vCPUs (AMD EPYC).", "VASP, PBE single point, 4 runs (16 atoms): from 56 s (80 k-points, light settings) to 2.1 min (175 k-points) on 32 vCPUs, summing to 5.8 min.", "The learned potential PET-OMat, finite-difference Hessian to precondition DFT's relaxation (16 atoms): 10 s on 4 vCPUs (AMD EPYC).", "VASP, PBE relaxation (16 atoms, 80 k-points, 3 steps): 3.0 min on 32 vCPUs (Intel Xeon).", "VASP, PBE single point with band energies (16 atoms, 175 k-points, bands at 64 k-points): 3.1 min on 32 vCPUs (Intel Xeon).", "Together these used 6.4 vCPU-hours."]}}